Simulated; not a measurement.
{"formula": "V2MoRh", "space_group": "Cmcm", "property": "magnetic ground state among collinear orders", "method": {"name": "r²SCAN", "program": "dft", "known_error": "On metals of V to Ni other than oxides and halides in our tests, it told rightly whether a magnet has a net moment or is an antiferromagnet in 82 of 96, made strong magnets' net moments 14% too large on average, and gave moments to 13 of 22 that have no magnetic order. Its competing phases and elements may have used any of our builds. Put on one zero, their energies agreed within 0.13 meV per atom in nine of ten, but about one magnetic run in fifty ended in another state."}, "notes": ["The moments are spins alone, and a site's is that within a sphere whose radius is about 0.4 of its atom's shortest bond.", "The polarisation is averaged over about 0.1 eV.", "Moments that are too large can reverse the polarisation's sign, as they do in iron.", "In our tests r²SCAN made most magnetic metals' net moments too large, a few by over half. A weak moment can be several times too large, and even a large one may not be real."], "caution": "Some of these results are doubtful; see the notes after them.", "values": {"magnetic_order": "ferrimagnetic", "kind_of_order_is_decided_in_this_method": true, "net_moment_μB_per_formula_unit": 0.93, "magnetisation_T": 0.2, "site_moments_μB": {"V": 0.57, "Mo": -0.32, "Rh": 0.08}, "spin_polarisation_at_fermi_level_percent": 61, "list_of_orders": [{"order": "the ground state's order (spins opposed in all of the Mo–V pairs at 2.59 Å, none of the V–V pairs at 3.00 Å and none at 3.04 Å)", "energy_meV_per_magnetic_atom": 0}, {"order": "spins opposed in half of the V–V pairs at 3.00 Å and half at 3.04 Å (0.4 μB on V and 0.1 μB on Mo)", "energy_meV_per_magnetic_atom": 14.1}, {"order": "spins opposed in none of the V–V pairs at 3.00 Å and all at 3.04 Å (0.4 μB on V and 0.1 μB on Mo)", "energy_meV_per_magnetic_atom": 15.9}]}, "structure": {"cell": {"a": 6.105, "b": 8.588, "c": 4.241}, "sites": [["V", "8g", 0.2418, 0.1236, 0.25], ["Mo", "4c", 0, 0.8698, 0.25], ["Rh", "4c", 0, 0.3843, 0.25]], "relaxed_in": "r²SCAN", "starting_structure": "a calculated one from the Open Quantum Materials Database"}, "ground_state": {"method": "r²SCAN", "program": "dft", "energy_above_hull_meV_per_atom": 30}, "notes_on_the_results": {"notes": ["By their coarse meshes of k-points, the list's energies can be several meV off.", "Spins are opposed in all of the Mo–V pairs at 2.58 Å and in all at 2.63 Å.", "This is the lowest state found from 23 collinear starts. The list's distances and energies, per V or Mo atom, are from rougher runs with fewer k-points, on the structure relaxed from parallel spins. Some spins of a parallel start turned over by themselves, so there is no relaxed parallel state to compare with. The list leaves out further states, from +16.6 up."]}}